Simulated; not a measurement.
{"formula": "K5Te3", "space_group": "I4/m", "property": "Seebeck coefficient against doping and temperature", "of": {"carriers": "holes"}, "method": {"name": "Boltzmann equation at a constant relaxation time, on r²SCAN's bands with spin–orbit coupling and without rVV10", "program": "The DFT code and BoltzTraP2 26.3.1", "known_error": "In our tests on 18 doped crystals with gaps under 1 eV in r²SCAN, it missed 76 measured coefficients by 24 μV/K in the median, and nine in ten by under 100. Our checks add no k-points between the lines that a note describes, so a value can occasionally be off by several times what they show, above all where many bands cross near an edge, as in a supercell."}, "notes": ["The undoped values hang on the gap, and the coefficient above all on the assumption that electrons and holes have the same relaxation time.", "Each mass is that of one parabolic band with as many holes and the same conductivity or Seebeck coefficient. Those are of the holes alone, and count the undoped crystal's own among them.", "While one sign of carrier conducts, the coefficient depends on how the relaxation time changes with energy, and not on its length. The second set of values has scattering in proportion to the density of states, which in doped crystals missed measurements by more, nearly always falling short, and sometimes had the wrong sign.", "Doping only moves the Fermi level in the static crystal's bands, which is crude at 10²¹ per cm³. Phonon drag and polarons are left out, and whether the crystal can be so doped or so heated isn't calculated."], "caution": "Some of these results are doubtful; see the notes after them.", "structure": {"cell": {"a": 13.618, "c": 6.384}, "sites": [["K", "4d", 0, 0.5, 0.25], ["K", "8h", 0.088, 0.2191, 0], ["K", "8h", 0.2749, 0.4094, 0], ["Te", "4e", 0, 0, 0.2797], ["Te", "8h", 0.1558, 0.6561, 0]], "relaxed_in": "r²SCAN+rVV10", "starting_structure": "a measured one from the Crystallography Open Database"}, "values": {"net_doping_per_cm3": [1e+18, 1e+19, 1e+20, 1e+21], "seebeck_coefficient_microvolt_per_K": {"300 K": [-467, 404, 303, 105], "600 K": [-303, -311, -164, 140], "900 K": [-210, -213, -235, 21]}, "seebeck_coefficient_with_scattering_by_density_of_states_microvolt_per_K": {"300 K": [-692, null, 270, 106], "600 K": [-359, -376, -457, 6], "900 K": [-256, -261, -303, -378]}, "seebeck_coefficient_by_axis_microvolt_per_K": {"a": {"300 K": [670, 489, 292, 102], "600 K": [483, 465, 348, 156], "900 K": [404, 398, 351, 184]}, "c": {"300 K": [-546, 355, 310, 107], "600 K": [-310, -322, -247, 130], "900 K": [-214, -218, -248, -42]}}, "conductivity_over_relaxation_time_1e18_per_ohm_m_s": {"300 K": [0.029, 0.042, 0.38, 3.1], "600 K": [2.3, 1.9, 0.76, 2.3], "900 K": [8.5, 8.1, 5.2, 2.5]}, "conductivity_over_relaxation_time_by_axis_1e18_per_ohm_m_s": {"a": {"300 K": [0.0028, 0.023, 0.22, 1.7], "600 K": [0.033, 0.041, 0.16, 1.3], "900 K": [0.089, 0.095, 0.17, 1.0]}, "c": {"300 K": [0.082, 0.079, 0.69, 6.0], "600 K": [7.0, 5.7, 2.0, 4.4], "900 K": [25, 24, 15, 5.4]}}, "undoped_seebeck_coefficient_microvolt_per_K": {"300 K": -568, "600 K": -302, "900 K": -210}, "undoped_seebeck_coefficient_with_scattering_by_density_of_states_microvolt_per_K": {"300 K": -647, "600 K": -357, "900 K": -256}, "undoped_seebeck_coefficient_by_axis_microvolt_per_K": {"a": {"300 K": 741, "600 K": 485, "900 K": 404}, "c": {"300 K": -586, "600 K": -309, "900 K": -214}}, "undoped_conductivity_over_relaxation_time_1e18_per_ohm_m_s": {"300 K": 0.061, "600 K": 2.4, "900 K": 8.6}, "undoped_conductivity_over_relaxation_time_by_axis_1e18_per_ohm_m_s": {"a": {"300 K": 0.0012, "600 K": 0.032, "900 K": 0.089}, "c": {"300 K": 0.18, "600 K": 7.1, "900 K": 26}}, "undoped_carriers_of_each_sign_per_cm3": {"300 K": 5.1e+17, "600 K": 2.1e+19, "900 K": 7.7e+19}, "fermi_level_below_the_valence_band_top_eV": {"300 K": [-0.15, -0.1, -0.03, 0.04], "600 K": [-0.2, -0.19, -0.12, 0.01], "900 K": [-0.25, -0.24, -0.2, -0.03]}, "conductivity_mass_in_electron_masses": {"300 K": [7.2, 7.3, 7.4, 9.0], "600 K": [11, 11, 11, 12], "900 K": [14, 14, 14, 16]}, "seebeck_mass_in_electron_masses": {"300 K": [5.0, 4.9, 4.9, 3.8], "600 K": [3.6, 3.6, 3.6, 3.1], "900 K": [3.1, 3.1, 3.1, 2.9]}, "highest_power_factor_over_relaxation_time_1e10_W_per_m_K2_s": {"300 K": 4.9, "600 K": 4.6, "900 K": null}, "doping_at_that_power_factor_per_cm3": {"300 K": 4e+20, "600 K": 1e+21, "900 K": null}, "seebeck_coefficient_at_that_power_factor_microvolt_per_K": {"300 K": 189, "600 K": 140, "900 K": null}, "gap_of_these_bands_eV": 0.32}, "ground_state": {"method": "r²SCAN+rVV10", "program": "dft", "energy_above_hull_meV_per_atom": 0, "magnetic_order": "none"}, "notes_on_the_results": {"notes": ["The undoped crystal's own electrons and holes change the coefficient by 10 μV/K or more up to 10¹⁹ per cm³ at 300 K, up to 10²¹ at 600 K and up to 10²¹ at 900 K, and the second set's often at heavier doping and lower temperature too. Those values, of which some even have their sign reversed, hang on the gap, and on giving electrons and holes the same relaxation time. r²SCAN usually makes a gap too narrow. HSE06 gives these bands a gap of 0.74 eV.", "The holes are so heavy that they may hop rather than move in bands, which the calculation assumes.", "The bands have a gap of 0.32 eV, against a gap of 0.41 eV without spin–orbit coupling.", "Within 0.3 eV of their top, the valence bands have maxima at the zone-boundary point k = (1, 0, 0) (one valley), at Γ (one valley, 0.03 eV lower), at a point near k = (0, 0, 0.58) (2 valleys, 0.13 eV lower) and at a point near k = (0, 0, 0.36) (2 valleys, 0.20 eV lower). Here k is in the reciprocal axes of the conventional cell. Valleys with a barrier of under 15 meV between them count as one. Where two bands cross, the interpolation can make the crossing look like a valley.", "The sums count the calculated bands' states within 1.2 eV of the band edges, with BoltzTraP2's limit on the Fermi function's argument (fd._FD_XMAX) set to 60. For the second set, our script finds the mean squared velocity at each energy in bins of 0.005 meV, on up to eight randomly shifted k-meshes.", "BoltzTraP2 interpolated the bands from 700 k-points that symmetry leaves distinct, and misses further points near the edges by about 1 meV. The crystal's lattice planes lie up to 9.6 Å apart, so each k-point near a band edge was put on a line of 12 across the zone, at right angles to those planes. As a check, the sums were repeated with lines of half as many, with other random shifts. That changes the given tables of Seebeck coefficients and conductivities by 2% or less, with a coefficient's size taken as at least 86 μV/K and at most 500. Any that it changes by over 5%, or doesn't give, is null, as is an axis's coefficient wherever its conductivity is. So is any mass or power factor that rests on one, or itself changes by over 10%, or whose best doping isn't settled.", "The values without an axis are for grains of all orientations side by side. It can conduct under 5% as well in the plane of a and b as it does at best, so the coefficient there is of little use, and a few carriers of the other sign can set it.", "The highest power factor is sought among the dopings of 10¹⁷ to 10²¹ per cm³ that give the coefficient the carriers' own sign, and leave the Fermi level within 0.5 eV of the gap. At 600 K it is still rising at one of those limits.", "The remaining notes are on the crystal's structure and ground state.", "In r²SCAN+rVV10, a gap as narrow as this crystal's is often half the real one, or less."]}, "run_times": {"this_property": ["r²SCAN single point, 2 runs (16 atoms): 13 s (24 k-points) and 18 s (81 k-points) on 4 vCPUs (Intel Xeon).", "r²SCAN single point with band energies, 2 runs (16 atoms, 45 k-points): 19 s (bands at 10 k-points) and 20 s (bands at 36 k-points) on 4 vCPUs.", "r²SCAN+SOC single point with band energies, 5 runs (16 atoms, 45 k-points): from 44 s (bands at 68 k-points) to 90 s (bands at 132 k-points) on 16 vCPUs, summing to 5.9 min.", "r²SCAN+SOC single point with band energies, 2 runs (16 atoms, 45 k-points, bands at 137 k-points): 4.3 to 4.4 min each on 16 vCPUs (Intel Xeon).", "BoltzTraP2, band interpolation and Boltzmann transport, 2 runs (16 atoms, 13 bands): 15 s (700 irreducible k-points) and 17 s (604 irreducible k-points) on 4 vCPUs (AMD EPYC).", "BoltzTraP2, band interpolation and search for valleys (16 atoms, 13 bands, 432 irreducible k-points): 6 s on 4 vCPUs (AMD EPYC).", "Together these used 4.0 vCPU-hours."]}}